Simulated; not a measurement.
{"formula": "Ni6Cu5Zn", "space_group": "Immm", "property": "electric field gradients and quadrupole couplings", "method": {"name": "r²SCAN", "program": "our DFT code", "known_error": "In our tests on 74 crystals, none a known magnet or with a U, 83 quadrupole couplings lay typically 10% from the measured ones, but small ones can be far off, and in four salts with nearly degenerate d orbitals Fe's Mössbauer splittings were mostly 1.6 to 3 times too large."}, "notes": ["The gradients are for atoms at rest. Vzz is the tensor's principal value of largest size. A coupling is the size of eQVzz/h, for the isotope's tabulated quadrupole moment Q (Stone, IAEA, INDC(NDS)-0833, 2021). A site's number counts its element's sites in the structure's order.", "The gradients are those of the magnetic state, whose order, uneven filling of the orbitals or slight distortion can give a site a gradient or an asymmetry that the structure's symmetry forbids. Where it makes a site's atoms differ, the largest is given. An NQR line leaves out the hyperfine field of that order, which would split it."], "caution": "Some of these results are doubtful; see the notes after them.", "values": {"sites": {"Ni1": {"Vzz_1e21_V_per_m2": 1.27, "asymmetry": 0.88, "isotope": "61Ni", "quadrupole_coupling_size_MHz": 4.97, "highest_NQR_line_MHz": 2.79}, "Ni2": {"Vzz_1e21_V_per_m2": -1.17, "asymmetry": 0.54, "isotope": "61Ni", "quadrupole_coupling_size_MHz": 4.57, "highest_NQR_line_MHz": 2.4}, "Cu1": {"Vzz_1e21_V_per_m2": -0.49, "asymmetry": 0.82, "Vzz_axis": "along b", "isotope": "63Cu", "quadrupole_coupling_size_MHz": 2.61, "highest_NQR_line_MHz": 1.45}, "Cu2": {"Vzz_1e21_V_per_m2": -0.47, "asymmetry": 0.12, "Vzz_axis": "along b", "isotope": "63Cu", "quadrupole_coupling_size_MHz": 2.5, "highest_NQR_line_MHz": 1.25}, "Cu3": {"Vzz_1e21_V_per_m2": -1.19, "asymmetry": 0.01, "Vzz_axis": "along b", "isotope": "63Cu", "quadrupole_coupling_size_MHz": 6.32, "highest_NQR_line_MHz": 3.16}, "Zn": {"Vzz_1e21_V_per_m2": -1.22, "asymmetry": 0.01, "isotope": "67Zn", "quadrupole_coupling_size_MHz": 3.6, "highest_NQR_line_MHz": 1.08}}}, "structure": {"cell": {"a": 3.566, "b": 6.933, "c": 10.68}, "sites": [["Ni", "4g", 0, 0.2495, 0], ["Ni", "8l", 0, 0.2502, 0.3328], ["Cu", "2b", 0, 0.5, 0.5], ["Cu", "4i", 0, 0, 0.1662], ["Cu", "4j", 0.5, 0, 0.3312], ["Zn", "2c", 0.5, 0.5, 0]], "relaxed_in": "r²SCAN", "starting_structure": "a calculated one from the Alexandria database"}, "ground_state": {"method": "r²SCAN", "program": "our DFT code", "energy_above_hull_meV_per_atom": 66, "magnetic_order": "ferromagnetic", "kind_of_order_is_decided_in_this_method": false}, "notes_on_the_results": {"notes": ["By Löwdin's projections, Cu1's d orbitals hold 9.75 electrons, and dxy + dx²−y² − (dxz + dyz)/2 − dz² is +0.01, with z along the axis of Vzz; Cu2's d orbitals hold 9.75 electrons, and dxy + dx²−y² − (dxz + dyz)/2 − dz² is +0.01, with z along the axis of Vzz; Cu3's d orbitals hold 9.76 electrons, and dxy + dx²−y² − (dxz + dyz)/2 − dz² is +0.01, with z along the axis of Vzz. These counts move charge from anions to cations, so they compare only between sites with like neighbours, and to about 0.03 electron. A positive imbalance makes Vzz more positive, but uneven p orbitals, which aren't counted, often outweigh it.", "The gradient at Ni1 and Ni2 is less sure than the known error says. In our repeats of gradients over 0.3 × 10²¹ V/m² that passed our other checks, our DFT code's and VASP's sizes differed by over a quarter at 17 of 48 sites of Ni and 12 of 44 of Ir, against 4% of all others.", "At Ni1, Ni2 and Zn, a coarser mesh of k-points may change the gradient by up to a quarter, or by 0.04 × 10²¹ V/m² where it is small.", "Where the asymmetry is near 1, Vzz's sign and axis say little.", "The remaining notes are on the crystal's structure and ground state.", "The magnetic order is undecided, since the lowest states are too close to rank with confidence. DFT often gives a metal weak moments that the real one lacks, so this one's may not be real."]}, "run_times": {"this_property": ["Our DFT code, r²SCAN single point with electric field gradients, 2 runs (12 atoms, spin-polarised): 48 s (675 k-points) and 2.5 min (1,500 k-points) on 16 vCPUs.", "Our DFT code, r²SCAN single point (12 atoms, 768 k-points, spin-polarised): 47 s on 16 vCPUs (AMD EPYC).", "Together these used 66 vCPU-minutes."]}}